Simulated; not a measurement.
{"formula": "Ba4Ga4SnSe12", "space_group": "P-42_1c", "property": "relaxed structure and ground state", "method": {"name": "HSEsol", "program": "dft", "in_general": "The crystal is relaxed with density functional theory in a plane-wave PAW code, using HSEsol, a hybrid of PBEsol with a quarter of exact exchange at short range, with spin. DFT starts from a learned potential's guess (PET-MAD or PET-OMat) where that lies near the starting structure, and from the starting structure too where the guess goes far. A few collinear magnetic orders are tried wherever a moment survives, and the relaxation keeps the starting symmetry unless such an order lowers it. All this is at 0 K, for perfectly ordered crystals, without zero-point energy, spin–orbit coupling, a Hubbard U or long-range dispersion forces. Here r²SCAN relaxes each crystal first and searches its magnetic orders. HSEsol then relaxes it again on a coarser k-mesh, and its energy is corrected to the usual mesh by the change that r²SCAN shows between the two. In HSE06, where we tested it, that leaves an error of about 2 meV per atom in an insulator, and up to 20 in a metal. Where both functionals give a crystal no moments and a gap of over 0.15 eV, and r²SCAN shows that the coarser mesh displaces its structure, that is corrected in the same way.", "caveats": ["HSEsol keeps HSE06's screening length, which HSE06's authors chose partly by its agreement with 13 solids' measured band gaps, and this crystal may have been among them."]}, "values": {"volume_Å3_per_atom": 28.44, "density_g_per_cm3": 5.27, "formation_energy_eV_per_atom": -1.358, "band_gap_eV": 2.41, "least_direct_gap_eV": 2.41, "magnetic_order": "none"}, "structure": {"cell": {"a": 13.617, "c": 6.443}, "sites": [["Ba", "8e", 0.0203, 0.3068, 0.454], ["Ga", "8e", 0.143, 0.7558, 0.9516], ["Sn", "2a", 0, 0, 0], ["Se", "8e", 0.0141, 0.6413, 0.9563], ["Se", "8e", 0.0931, 0.8947, 0.7449], ["Se", "8e", 0.1949, 0.7934, 0.2981]], "relaxed_in": "HSEsol", "starting_structure": "a measured one from the Crystallography Open Database", "before_relaxation": {"space_group": "P-42_1c", "cell": {"a": 13.607, "c": 6.509}, "sites": [["Ba", "8e", 0.0213, 0.3015, 0.4539], ["Ga", "8e", 0.1412, 0.7594, 0.9468], ["Sn", "2a", 0, 0, 0], ["Se", "8e", 0.0125, 0.6402, 0.9571], ["Se", "8e", 0.0877, 0.899, 0.7508], ["Se", "8e", 0.1962, 0.793, 0.2931]]}}, "measured": ["Measured at 153 K: a = 13.607 Å and c = 6.509 Å (Yin et al., Dalton Transactions, 2014; COD 7033349). The relaxed volume is 0.9% smaller. In the measured cell, the relaxed fractional coordinates put every atom within 0.11 Å of its measured place. One Sn atom's 4 nearest Se in the measured crystal lie at a mean of 2.44 Å, and in the relaxed one the same atoms lie at a mean of 2.52 Å. Either the calculation or the measurement may be at fault, since published coordinates are often much less sure than the cell."], "notes_on_the_results": {"notes": ["Relaxed Ba₄Ga₄SnSe₁₂: space group P-42_1c, 42 atoms in the primitive cell, 28.44 Å³ per atom, 5.27 g/cm³", "Neighbours: Ba has 9 Se (8 at 3.27 to 3.66 and 1 at 4.21 Å) and 3 Ga (1 at 3.82, 1 at 3.99 and 1 at 4.02 Å) [1 more Se at 4.81 Å]. Ga has 4 Se at 2.35 to 2.42 Å [GaSe₄ tetrahedron, angles 102 to 115°]. Sn has 4 Se at 2.52 Å [SnSe₄ tetrahedron, angles 99 to 115°]. Se1 has 1 Ga at 2.35 Å and 4 Ba at 3.27 to 3.35 Å. Se2 has 1 Ga at 2.41 Å, 1 Sn at 2.52 Å (Ga–Se–Sn 103°) and 2 Ba at 3.38 and 3.66 Å. Se3 has 2 Ga at 2.40 and 2.42 Å (108° apart) and 3 Ba (1 at 3.36, 1 at 3.39 and 1 at 4.21 Å). The shortest Ga–Sn distance is 3.87 Å and Ga–Ga 3.89 Å.", "Formation energy: −1.358 eV per atom, from bcc Ba (space group Im-3m), α-Ga (space group Cmce), grey Sn (space group Fd-3m) and trigonal Se (space group P3_121).", "Magnetism: no moments.", "r²SCAN had relaxed the crystal to 29.55 Å³ per atom.", "Band gap (HSEsol): 2.41 eV, direct, at Γ. On this structure r²SCAN's gap is 2.03 eV, and direct."]}, "run_times": {"this_calculation": ["The learned potential PET-MAD, first guess at the structure, which DFT may not use (42 atoms): 18 s on 4 vCPUs (AMD EPYC).", "r²SCAN single point, 2 runs (42 atoms): 23 s (8 k-points, spin-polarised) and 31 s (32 k-points) on 16 vCPUs (AMD EPYC).", "r²SCAN single point, 2 runs (42 atoms): 47 s (4 k-points) and 76 s (32 k-points) on 4 vCPUs.", "r²SCAN relaxation (42 atoms, 8 k-points, 5 steps): 2.3 min on 4 vCPUs (Intel Xeon Platinum 8259CL).", "HSEsol relaxation (42 atoms, 4 k-points, 4 steps): 17 min on 32 vCPUs (AMD EPYC).", "r²SCAN single point with band energies, 2 runs (42 atoms, 8 k-points): 41 s (bands at 14 k-points) and 3.4 min (bands at 46 k-points) on 16 vCPUs (AMD EPYC).", "HSEsol single point with band energies (42 atoms, 4 k-points, bands at 2 k-points): 5.0 min on 32 vCPUs (AMD EPYC).", "Together these used 13 vCPU-hours."]}}